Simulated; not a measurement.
{"formula": "KUNbO6", "space_group": "Pnma", "property": "Bader charges", "method": {"name": "r²SCAN, with Bader's analysis of the density", "program": "our DFT code", "known_error": "In our tests on over 100 crystals, our DFT code's and VASP's mean charges of an element differed by 0.01 e in the median, and by about 0.3 e at most, in perchlorates, where our DFT code's match a calculation with all the electrons."}, "notes": ["Sites are numbered by element in the order of the structure's list, and are given only where an element's atoms differ by 0.05 e or more.", "A Bader charge is not an oxidation state: in a salt it's usually smaller, and in an alloy it also counts how the atoms share the space.", "Our own script averages the atoms' charges, and gives any maximum of the density on a bond between two like atoms of a non-metal or metalloid to those atoms.", "The values leave out spin–orbit coupling.", "The remaining notes are on the crystal's structure and ground state.", "Where empty 5f levels set the gap, that in r²SCAN can be far narrower than a hybrid functional's, and we haven't tested it against measurement.", "With spin–orbit coupling a gap in r²SCAN is usually too narrow, so it needn't be nearer the real one than the gap without."], "caution": "The crystal's structure or ground state is in some doubt; see the notes after the results.", "values": {"mean_charges_e": {"K": 0.89, "U": 3.05, "Nb": 2.89, "O": -1.14}, "charges_of_unlike_sites_e": {"O1": -1.02, "O2": -1.22, "O3": -0.98, "O4": -0.98, "O5": -1.04, "O6": -1.22, "O7": -1.21, "O8": -1.17, "O9": -1.22}, "mean_basin_volumes_Å3": {"K": 19.0, "U": 14.3, "Nb": 9.0, "O": 14.8}}, "structure": {"cell": {"a": 10.302, "b": 7.579, "c": 13.444}, "sites": [["K", "8d", 0.1427, 0.0084, 0.0588], ["U", "4c", 0.1469, 0.25, 0.7765], ["U", "4c", 0.3151, 0.25, 0.2994], ["Nb", "8d", 0.047, 0.0006, 0.3917], ["O", "4c", 0.0467, 0.25, 0.8894], ["O", "4c", 0.1034, 0.25, 0.3841], ["O", "4c", 0.2171, 0.25, 0.1876], ["O", "4c", 0.2546, 0.25, 0.6698], ["O", "4c", 0.4122, 0.25, 0.4144], ["O", "4c", 0.4816, 0.25, 0.8572], ["O", "8d", 0.058, 0.532, 0.7323], ["O", "8d", 0.107, 0.5492, 0.528], ["O", "8d", 0.2319, 0.5296, 0.3438]], "relaxed_in": "r²SCAN", "starting_structure": "a calculated one from the Materials Project"}, "ground_state": {"method": "r²SCAN", "program": "our DFT code", "energy_above_hull_meV_per_atom": 0, "magnetic_order": "none"}, "notes_on_the_results": {"notes": ["The remaining notes are on the crystal's structure and ground state.", "The ground state's band edges weren't searched for again with spin–orbit coupling, so its gap with that may be too wide."]}, "run_times": {"this_property": ["Our DFT code, r²SCAN single point with Bader charges (72 atoms, 54 k-points): 2.7 min on 16 vCPUs (AMD EPYC)."]}}